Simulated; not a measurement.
{"defect": "interstitial O", "place": "3.6 Å into the amorphous Al₂O₃ from interface 1, amorphous In₃GaZn₂O₈ under amorphous Al₂O₃", "stack": "amorphous Al₂O₃ on amorphous In₃GaZn₂O₈", "series": ["interstitial O in a stack of amorphous Al₂O₃ on amorphous In₃GaZn₂O₈, by its depth at interface 1, amorphous In₃GaZn₂O₈ under amorphous Al₂O₃"], "model": "The clean cell has 270 atoms and is 11.0 × 11.0 Å in the plane. It repeats 15 Å of amorphous In₃GaZn₂O₈ and 12 Å of amorphous Al₂O₃, with no vacuum. The periodic stack has 15 Å of amorphous In₃GaZn₂O₈ and 12 Å of amorphous Al₂O₃, with two abrupt interfaces and no hydrogen. Both glasses were melted and quenched together, with walls to keep their cations from mixing, on the learned potential NEP89, and then annealed on the learned potential PET-MAD, while a restraint kept the layers from polarising along the normal. This one was chosen from 8 that r²SCAN relaxed, by their energies, gaps, built-in fields and odd coordinations. It was quenched as InGaZnO₄, and In then replaced half of the Ga, evenly in depth and on the sites with more neighbours. r²SCAN aged it by keeping whichever of 882 local disturbances lowered it, and relaxed its atoms and its period at a fixed area. The glass rearranged on that replacement, with atoms moving by up to 2.1 Å, so a site may have other neighbours than in the InGaZnO₄ stack. It is one model of many possible local structures.", "method": "Plane-wave PAW DFT in our DFT code, with waves that fade out about a cutoff of 510 eV and end at 561, the one k-point (¼, ¼, ¼) and 0.01 eV of Gaussian smearing. The meta-GGA r²SCAN and the screened hybrid HSE06 each relaxed all the atoms, at a fixed lattice. The learned potential PET-MAD, which knows no charge, relaxed 76 starts near this site and proposed 32 forms. Rough neutral single points, and then the relaxed states' orbitals, suggested which charges could be stable with the Fermi level between about -0.2 and 3.9 eV on HSE06's scale below. No charge past ±4 was tried, nor past ±2 in a cell that differs from the clean one only by an O atom or an added H. r²SCAN relaxed the likeliest forms, and some that were built by rule, with the charge +2, +1, 0, −1 or −2. In each charge that it held, it also relaxed any new form among the lowest two that another learned potential found from those forms and 32 or more distortions. That search had two rounds, whose starts and forms are counted together, repeats included. The second had more and other distortions, and handed up to twice as many forms to r²SCAN. HSE06 relaxed the lowest of them and further starts, with the charge +2, +1, 0, −1 or −2. Each charge's lowest state was then solved again, in every functional, with a free spin and a search for lower electronic states. A charge counts only if it stays at the defect. Its periodic images are removed by this study's own solution of Komsa and Pasquarello's model, with a Gaussian charge and a fitted dipole between layers of calculated permittivity, lined up at the far atoms. As a check, HSE06 relaxed each state again in a cell of twice the area, without that search. A layer's band edges are calculated apart, in the same functional on a k-mesh, and lined up by the potential at its inner atoms. They are the bulk material's, and lack a thin layer's confinement, though a monolayer's are those of the lone sheet. A crystal's have r²SCAN's shift from spin–orbit coupling, which nothing else has, and a glass's lie in the tails of its bands. No energy has vibrations or temperature.", "known_errors": "Against 10 measured levels of dangling bonds at Si and SiC under SiO₂, HSE06 was 0.58 eV off on average (28% of the gap). That failed our check, as it did no better between like cases than predicting no change. On Si its +1/0 levels were on average 0.31 eV too low (28%), and its 0/−1 levels 0.13 eV too high (12%). On SiC those of a C adatom over a second-layer C, which may not be the measured centre, were 2.01 eV too high (62%). Against 46 measured levels of main-group defects in bulk crystals, placed in the middle of such stacks' channels, HSE06 gave a value for 43, and was 0.13 eV off on average (7% of the gap). That missed our marks, but beat predicting no change between like cases. Against 24 measured levels of transition metals placed likewise, HSE06 was 0.18 eV off on average (13% of the gap). That passed our check. Against 9 measured levels in insulators, which are less surely assigned, HSE06 gave a value for 7, and was 0.54 eV off on average (8% of the insulator's calculated gap), mostly too low. That missed our marks, but beat predicting no change between like cases. Against 36 measured valence offsets at insulators, HSE06 was 0.73 eV off on average (36% of their size), mostly too low. That missed our marks, but beat predicting no change between like cases. HSE06's isotropic hyperfine couplings were a median of 22% from 9 measured ones. That missed our marks, but beat predicting no change between like cases. A 4×4 k-mesh moved r²SCAN's formation energies of seven defects by up to 0.03 eV (about 1%) in a stack on Si that is 12 Å wide, and a Si vacancy's by 0.18 eV (about 5%) in one of 11 Å. The search for forms had one round unless the method says two, and it can miss a lower one, above all in a glass. After one round, a harder search put some charge over 0.1 eV lower in r²SCAN in 18 of 70 random defects, by 0.55 eV on average (19% of those formation energies) and up to 1.3. After two, a third round did so in 8 of 50 others, by 0.47 eV on average (23% of those formation energies) and up to 1.0. A state with fewer than two unpaired electrons had our DFT code's light search for lower electronic states, and its standard one lowered none of 180 such states. In 139 defects, VASP's r²SCAN levels on the same structures differed by 0.02 eV on average (0.8% of the first layer's HSE06 gap).", "notes": ["In charge 0 the atoms ended in different forms in HSE06 and r²SCAN, so part of their difference is one of structure.", "A cell of twice the area moves HSE06's energy of charge −1 by -0.16 eV, so the values aren't converged to better than that.", "The defect may have further levels in its own layer's wider gap, since a charge whose orbital lies in the bands of amorphous In₃GaZn₂O₈ can't be kept on it here.", "A level within about 1 eV of an edge of amorphous Al₂O₃ may be that of a carrier which the glass traps by itself, beside the defect.", "In charge +1 it lies 2.1 Å into the amorphous Al₂O₃ from interface 1, amorphous In₃GaZn₂O₈ under amorphous Al₂O₃."], "conventions": "Edges, levels and orbitals count from each functional's own valence edge of amorphous In₃GaZn₂O₈, where that layer comes nearest to the defect. A formation energy has the Fermi level there, and exchanges atoms with O₂ molecules. Atoms keep their numbers in the clean stack. The near atoms' places count from the defect's centre, with z across the layers. Each is at its periodic image nearest that, so a bond may cross the cell's edge. An IAO charge is an atom's charge in our DFT code's intrinsic atomic orbitals. A distortion includes any shift of whole layers against each other, which so small a cell can exaggerate.", "band_edges_eV": {"HSE06": {"amorphous In₃GaZn₂O₈": {"valence": 0.0, "conduction": 2.26}, "amorphous Al₂O₃": {"valence": -0.01, "conduction": 5.43}}, "HISS": {"amorphous In₃GaZn₂O₈": {"valence": 0.0, "conduction": 3.19}, "amorphous Al₂O₃": {"valence": -0.1, "conduction": 6.41}}, "TASK": {"amorphous In₃GaZn₂O₈": {"valence": 0.0, "conduction": 2.07}, "amorphous Al₂O₃": {"valence": -0.13, "conduction": 5.99}}, "r²SCAN": {"amorphous In₃GaZn₂O₈": {"valence": 0.0, "conduction": 1.18}, "amorphous Al₂O₃": {"valence": -0.03, "conduction": 4.35}}}, "lowest held charges as the Fermi level rises through the gap of amorphous In₃GaZn₂O₈": {"HSE06": ["+1", "0", "−2"], "HISS": ["+1", "0", "−2"], "TASK": ["0", "−1", "−2"], "r²SCAN": ["0", "−1", "−2"]}, "charge_transition_levels": [{"charges": "+1/0", "eV": {"HSE06": 0.82, "HISS": 1.33, "TASK": -0.26, "r²SCAN": -0.05}, "against amorphous In₃GaZn₂O₈": {"in the gap": ["HSE06", "HISS"], "under the valence edge": ["TASK", "r²SCAN"]}, "in_HSE06": {"both_charges_can_be_the_lowest": true, "mass_weighted_distortion_angstrom_root_u": 9.5, "note": "The two charges differ in their bonds, so the distortion and any relaxation energy include that rebonding, which may have a barrier.", "from the edges of amorphous In₃GaZn₂O₈, eV": {"over_valence": 0.82, "under_conduction": 1.44}, "from the edges of amorphous Al₂O₃, eV": {"over_valence": 0.82, "under_conduction": 4.61}, "at the fixed atoms of charge +1": {"vertical_level_eV": 2.59, "relaxation_energy_eV": 1.77}, "eV in a cell of twice the area": 0.85}}, {"charges": "0/−1", "eV": {"HSE06": 1.91, "HISS": 2.38, "TASK": 0.64, "r²SCAN": 0.75}, "against amorphous In₃GaZn₂O₈": {"in the gap": ["HSE06", "HISS", "TASK", "r²SCAN"]}, "in_HSE06": {"both_charges_can_be_the_lowest": false, "mass_weighted_distortion_angstrom_root_u": 8.2, "note": "The two charges differ in their bonds, so the distortion and any relaxation energy include that rebonding, which may have a barrier.", "from the edges of amorphous In₃GaZn₂O₈, eV": {"over_valence": 1.91, "under_conduction": 0.35}, "from the edges of amorphous Al₂O₃, eV": {"over_valence": 1.91, "under_conduction": 3.52}, "eV in a cell of twice the area": 1.75}}, {"charges": "0/−2", "eV": {"HSE06": 1.79, "HISS": 2.28, "TASK": 0.74, "r²SCAN": 0.83}, "against amorphous In₃GaZn₂O₈": {"in the gap": ["HSE06", "HISS", "TASK", "r²SCAN"]}, "in_HSE06": {"both_charges_can_be_the_lowest": true, "mass_weighted_distortion_angstrom_root_u": 16.4, "note": "The two charges differ in their bonds, so the distortion and any relaxation energy include that rebonding, which may have a barrier.", "from the edges of amorphous In₃GaZn₂O₈, eV": {"over_valence": 1.79, "under_conduction": 0.47}, "from the edges of amorphous Al₂O₃, eV": {"over_valence": 1.8, "under_conduction": 3.64}, "eV in a cell of twice the area": 1.78}}, {"charges": "−1/−2", "eV": {"HSE06": 1.67, "HISS": 2.18, "TASK": 0.83, "r²SCAN": 0.91}, "against amorphous In₃GaZn₂O₈": {"in the gap": ["HSE06", "HISS", "TASK", "r²SCAN"]}, "in_HSE06": {"both_charges_can_be_the_lowest": false, "mass_weighted_distortion_angstrom_root_u": 14.2, "note": "The two charges differ in their bonds, so the distortion and any relaxation energy include that rebonding, which may have a barrier.", "from the edges of amorphous In₃GaZn₂O₈, eV": {"over_valence": 1.67, "under_conduction": 0.59}, "from the edges of amorphous Al₂O₃, eV": {"over_valence": 1.68, "under_conduction": 3.76}, "eV in a cell of twice the area": 1.8}}], "U = E(q+1) + E(q−1) − 2E(q), in eV, by q": {"0": {"HSE06": 1.09, "HISS": 1.05, "TASK": 0.9, "r²SCAN": 0.8}, "−1": {"HSE06": -0.24, "HISS": -0.2, "TASK": 0.2, "r²SCAN": 0.16}}, "charge_states": [{"charge": "+1", "formation_energy_eV": {"HSE06": 0.53, "HISS": 0.02, "r²SCAN": 1.26}, "in_HSE06": {"net_spin_moment_mu_B": 1, "atoms": [{"atom": "O271", "bonds_angstrom": {"O115": 1.301, "Al157": 1.955, "In14": 2.419}, "bond_angles_degrees": [97.5, 118.4, 132.6], "iao_charge": -0.23}, {"atom": "O115", "bonds_angstrom": {"O271": 1.301, "Al146": 1.865}, "bond_angles_degrees": [102.9], "iao_charge": -0.13, "iao_charge_in_the_clean_stack": -0.88}, {"atom": "In14", "bonds_angstrom": {"O138": 2.054, "O264": 2.056, "O84": 2.084, "O260": 2.148, "O271": 2.419}, "iao_charge": 1.21, "iao_charge_in_the_clean_stack": 1.23}, {"atom": "Al157", "bonds_angstrom": {"O270": 1.809, "O262": 1.868, "O260": 1.869, "O98": 1.871, "O271": 1.955, "O230": 2.017}, "iao_charge": 1.26, "iao_charge_in_the_clean_stack": 1.3}, {"atom": "Al180", "bonds_angstrom": {"O268": 1.815, "O259": 1.828, "O226": 1.893, "O254": 1.895, "O260": 1.948}, "iao_charge": 1.27, "iao_charge_in_the_clean_stack": 1.26}, {"atom": "O230", "bonds_angstrom": {"Al147": 1.768, "Al163": 1.795, "Al157": 2.017}, "bond_angles_degrees": [83.7, 107.1, 147.9], "iao_charge": -0.87, "iao_charge_in_the_clean_stack": -0.89}], "new_bonds_angstrom": {"In14–O271": 2.42, "O115–O271": 1.3, "Al157–O230": 2.02, "Al157–O271": 1.96}, "broken_bonds_angstrom": {"In14–O115": 3.44, "O115–Al157": 2.82, "Al180–O230": 2.34}, "largest_move_of_a_host_atom_angstrom": {"within 5 Å": 1.11, "beyond": 0.15}, "hirshfeld_spins": {"O115": 0.52, "O271": 0.37}, "hyperfine_couplings_MHz": [{"atom": "O115", "isotope": "O-17", "isotropic": -50.4, "principal_values": [-249.9, 47.9, 50.7]}, {"atom": "O271", "isotope": "O-17", "isotropic": -41.0, "principal_values": [-182.6, 28.0, 31.5]}, {"atom": "O122", "isotope": "O-17", "isotropic": -6.7, "principal_values": [-15.6, -2.3, -2.2]}, {"atom": "Al146", "isotope": "Al-27", "isotropic": -14.6, "principal_values": [-15.6, -15.1, -13.0]}], "localised_orbitals": [{"eV": 1.73, "spin": "down", "filling": 0.0, "share_on_the_near_atoms": 0.96, "largest_shares": {"O115": 0.5, "O271": 0.35}}], "included_correction_for_periodic_images_eV": 0.09, "near_atoms_angstrom": {"O115": [-0.53, -0.11, -0.85], "O213": [1.09, -0.01, 1.13], "O271": [-1.44, -0.78, -1.48], "Al146": [0.9, -0.12, -2.04], "Al167": [0.31, 1.23, 2.05], "O133": [2.27, 0.6, -1.26], "Al186": [2.72, 0.51, 0.51], "Al189": [1.51, -1.68, 1.68], "O270": [-2.54, -0.67, 1.03], "O196": [-0.27, -2.28, 1.74], "O220": [0.15, 2.74, 1.12], "O122": [-1.42, 2.29, -1.46], "O113": [0.96, -1.88, -2.37], "O234": [-1.22, 1.02, 2.8], "Al157": [-3.18, -1.04, -0.62], "Al174": [-2.0, -2.35, 1.46], "O225": [0.19, 0.77, -3.38], "O98": [-2.68, -2.82, -0.29], "O262": [-3.78, 0.71, -0.83], "In14": [-2.23, -0.72, -3.77], "O260": [-3.65, -1.53, -2.36], "O264": [-2.88, 1.22, -3.55], "O254": [3.72, -2.25, -2.03], "O84": [-0.6, -1.57, -4.74], "Al147": [-5.12, 0.35, 0.23], "Al163": [4.62, -2.17, 0.77], "O230": [-5.13, -1.36, -0.24], "O259": [4.91, 0.21, -2.54], "Al180": [5.41, -1.55, -2.53], "O138": [-3.06, -0.57, -5.64], "O226": [-5.18, -3.39, -2.36], "O268": [5.13, -1.63, -4.32]}}, "change of HSE06's formation energy in a cell of twice the area, eV": -0.03, "higher_forms_without_the_electronic_search": {"r²SCAN": [{"eV_higher": 0.41, "net_spin_moment_mu_B": 1, "new_bonds_angstrom": {"Ga11–O264": 2.1, "Zn44–O104": 2.11, "O84–Al182": 1.91, "O134–Al171": 2.06, "Al156–O210": 2.17, "Al182–O271": 1.97, "O210–O271": 1.34}, "broken_bonds_angstrom": {"Zn44–O264": 2.61, "O134–Al179": 2.77, "Al182–O210": 2.76}}]}}, {"charge": "0", "formation_energy_eV": {"HSE06": 1.35, "HISS": 1.35, "r²SCAN": 1.21}, "in_HSE06": {"net_spin_moment_mu_B": 0, "atoms": [{"atom": "O271", "bonds_angstrom": {"O213": 1.444, "Al146": 1.837}, "bond_angles_degrees": [119.3], "iao_charge": -0.44}], "new_bonds_angstrom": {"O115–Al182": 2.11, "O134–Al171": 2.1, "Al146–O271": 1.84, "O213–O271": 1.44}, "largest_move_of_a_host_atom_angstrom": {"within 5 Å": 0.42, "beyond": 0.26}, "included_correction_for_periodic_images_eV": 0.0, "near_atoms_angstrom": {"O271": [0.0, 0.0, 0.0], "O213": [0.98, 0.07, 1.06], "Al146": [0.57, -0.17, -1.74], "O115": [-1.18, -1.03, -1.77], "Al167": [0.25, 1.39, 2.06], "O133": [2.22, 0.59, -1.29], "O270": [-2.47, -0.61, 1.01], "Al189": [1.48, -1.7, 1.7], "O196": [-0.27, -2.26, 1.77], "Al186": [2.81, 0.56, 0.4], "Al157": [-2.69, -0.93, -0.76], "O122": [-1.38, 2.28, -1.46], "O220": [0.12, 2.86, 1.12], "O113": [1.05, -1.85, -2.27], "O234": [-1.24, 1.1, 2.82], "O225": [0.23, 0.79, -3.26], "Al174": [-2.01, -2.31, 1.48]}}, "change of HSE06's formation energy in a cell of twice the area, eV": 0.0, "higher_forms_without_the_electronic_search": {"HSE06": [{"eV_higher": 0.05, "net_spin_moment_mu_B": 0, "new_bonds_angstrom": {"O115–Al182": 2.09, "O122–O271": 1.47, "O134–Al171": 2.2, "Al146–O271": 2.03, "Al183–O271": 1.99}}], "r²SCAN": [{"eV_higher": 0.13, "net_spin_moment_mu_B": 0, "new_bonds_angstrom": {"In14–O271": 2.27, "O115–O271": 1.49, "Al157–O271": 1.87, "Al182–O271": 2.26}, "broken_bonds_angstrom": {"In14–O115": 3.46, "O115–Al157": 2.6}}, {"eV_higher": 0.38, "net_spin_moment_mu_B": 0, "new_bonds_angstrom": {"O134–Al171": 2.19, "Al146–O271": 1.85, "Al167–O200": 2.19, "Al186–O271": 1.87, "O213–O271": 1.45}, "broken_bonds_angstrom": {"Al184–O200": 2.71, "Al186–O213": 2.66}}, {"eV_higher": 0.51, "net_spin_moment_mu_B": 0, "new_bonds_angstrom": {"O113–O271": 1.49, "Al146–O271": 2.01, "Al169–O268": 1.92, "Al182–O271": 1.8}, "broken_bonds_angstrom": {"O113–Al182": 2.65}}, {"eV_higher": 0.65, "net_spin_moment_mu_B": 0, "new_bonds_angstrom": {"Ga11–O264": 2.14, "Zn44–O104": 2.18, "O84–Al182": 2.05, "O134–Al171": 2.09, "Al156–O210": 2.13, "Al182–O271": 1.82, "O210–O271": 1.44}, "broken_bonds_angstrom": {"Zn44–O264": 2.48, "O134–Al179": 2.7, "Al182–O210": 2.65}}, {"eV_higher": 0.69, "net_spin_moment_mu_B": 0, "new_bonds_angstrom": {"O84–Al182": 2.05, "Al182–O271": 1.81, "O210–O271": 1.44}, "broken_bonds_angstrom": {"Al182–O210": 2.68}}]}}, {"charge": "−1", "formation_energy_eV": {"HSE06": 3.26, "HISS": 3.73, "r²SCAN": 1.96}, "in_HSE06": {"net_spin_moment_mu_B": 1, "atoms": [{"atom": "O271", "bonds_angstrom": {"Al146": 1.867, "Al183": 1.928}, "bond_angles_degrees": [159.6], "iao_charge": -0.56}], "new_bonds_angstrom": {"O115–Al182": 2.15, "Al146–O271": 1.87, "Al183–O271": 1.93}, "largest_move_of_a_host_atom_angstrom": {"within 5 Å": 0.48, "beyond": 0.17}, "hirshfeld_spins": {"O271": 0.68, "O122": 0.22}, "hyperfine_couplings_MHz": [{"atom": "O271", "isotope": "O-17", "isotropic": -55.3, "principal_values": [-292.7, 62.8, 63.9]}, {"atom": "O122", "isotope": "O-17", "isotropic": -62.7, "principal_values": [-143.4, -22.9, -21.8]}, {"atom": "O213", "isotope": "O-17", "isotropic": -25.3, "principal_values": [-42.0, -16.9, -16.9]}, {"atom": "Al146", "isotope": "Al-27", "isotropic": -20.1, "principal_values": [-21.6, -20.4, -18.4]}], "localised_orbitals": [{"eV": 3.67, "spin": "down", "filling": 0.0, "share_on_the_near_atoms": 0.95, "largest_shares": {"O271": 0.62, "O122": 0.2}}], "included_correction_for_periodic_images_eV": 0.07, "near_atoms_angstrom": {"O271": [-0.36, 1.26, -0.58], "O213": [1.01, -0.01, 1.09], "Al146": [0.43, 0.0, -1.71], "O115": [-1.19, -1.0, -1.69], "Al167": [0.3, 1.28, 2.02], "O133": [2.17, 0.58, -1.29], "O270": [-2.43, -0.61, 1.0], "Al186": [2.68, 0.51, 0.44], "Al189": [1.47, -1.66, 1.7], "O196": [-0.29, -2.29, 1.79], "Al157": [-2.73, -0.91, -0.75], "O113": [0.99, -1.76, -2.24], "Al183": [-1.16, 2.91, 0.01], "O220": [0.14, 2.89, 1.31], "O234": [-1.21, 1.02, 2.82], "Al174": [-2.01, -2.34, 1.45], "O225": [0.14, 0.85, -3.32], "O122": [-1.66, 2.55, -1.7]}}, "change of HSE06's formation energy in a cell of twice the area, eV": -0.16, "higher_forms_without_the_electronic_search": {"r²SCAN": [{"eV_higher": 0.4, "net_spin_moment_mu_B": 1, "new_bonds_angstrom": {"In38–O138": 2.36, "O98–Al182": 2.13, "O115–Al182": 1.85, "O134–Al171": 1.97, "Al146–O271": 1.95, "Al156–O210": 2.18, "Al157–O271": 1.81, "Al183–O271": 1.99}, "broken_bonds_angstrom": {"O98–Al157": 2.98, "O134–Al182": 3.04, "Al157–O260": 3.22}}, {"eV_higher": 0.7, "net_spin_moment_mu_B": 1, "new_bonds_angstrom": {"In38–O138": 2.43, "O115–Al182": 1.94, "O134–Al171": 2.1, "Al146–O271": 1.76, "Al157–O271": 1.85}, "broken_bonds_angstrom": {"Al157–O260": 2.73}}]}}, {"charge": "−2", "formation_energy_eV": {"HSE06": 4.93, "HISS": 5.9, "r²SCAN": 2.87}, "in_HSE06": {"net_spin_moment_mu_B": 0, "atoms": [{"atom": "O271", "bonds_angstrom": {"Al157": 1.762, "Al146": 1.9, "Al183": 1.976}, "bond_angles_degrees": [97.4, 101.0, 136.9], "iao_charge": -0.88}, {"atom": "In31", "bonds_angstrom": {"O130": 2.028, "O70": 2.054, "O112": 2.123, "O117": 2.219, "O106": 2.434}, "iao_charge": 1.25, "iao_charge_in_the_clean_stack": 1.25}, {"atom": "O206", "bonds_angstrom": {"Zn56": 1.973, "In36": 2.109, "In30": 2.156}, "bond_angles_degrees": [93.0, 111.8, 130.7], "iao_charge": -0.97, "iao_charge_in_the_clean_stack": -0.95}, {"atom": "Zn43", "bonds_angstrom": {"O193": 1.894, "O245": 1.973, "O70": 2.032, "O104": 2.163}, "bond_angles_degrees": [83.7, 90.5, 98.3, 104.5, 111.3, 154.8], "iao_charge": 1.52, "iao_charge_in_the_clean_stack": 1.53}, {"atom": "O85", "bonds_angstrom": {"Ga18": 1.866, "In6": 2.072, "In13": 2.146}, "bond_angles_degrees": [95.5, 102.8, 116.6], "iao_charge": -0.85, "iao_charge_in_the_clean_stack": -0.89}, {"atom": "O97", "bonds_angstrom": {"Al165": 1.804, "Al170": 1.818, "In9": 2.172}, "bond_angles_degrees": [104.7, 113.6, 133.2], "iao_charge": -0.88, "iao_charge_in_the_clean_stack": -0.86}, {"atom": "Al187", "bonds_angstrom": {"O99": 1.756, "O92": 1.774, "O251": 1.811, "O249": 1.89}, "bond_angles_degrees": [91.0, 95.0, 105.2, 115.1, 116.7, 123.6], "iao_charge": 1.33, "iao_charge_in_the_clean_stack": 1.33}, {"atom": "O98", "bonds_angstrom": {"Al174": 1.819, "Al192": 1.875, "Al154": 1.993, "Al182": 2.067}, "bond_angles_degrees": [90.0, 90.7, 91.3, 98.0, 109.0, 158.1], "iao_charge": -0.89, "iao_charge_in_the_clean_stack": -0.9}], "new_bonds_angstrom": {"In31–O106": 2.43, "In38–O138": 2.41, "Zn43–O104": 2.16, "O98–Al182": 2.07, "O115–Al182": 1.86, "O134–Al171": 1.99, "Al146–O271": 1.9, "Al157–O271": 1.76, "Al183–O271": 1.98}, "broken_bonds_angstrom": {"In31–O206": 2.66, "Zn43–O85": 2.52, "O97–Al187": 2.49, "O98–Al157": 3.09, "O134–Al182": 3.13, "Al157–O260": 3.37, "Al165–O222": 2.67}, "largest_move_of_a_host_atom_angstrom": {"within 5 Å": 1.28, "beyond": 0.66}, "included_correction_for_periodic_images_eV": 0.22, "near_atoms_angstrom": {"O271": [-0.5, 1.06, -0.28], "O213": [1.19, -0.06, 1.18], "Al146": [0.47, 0.1, -1.61], "Al157": [-2.03, 0.22, -0.47], "Al167": [0.28, 1.23, 1.92], "O115": [-1.33, -0.82, -1.69], "O133": [2.21, 0.57, -1.25], "O270": [-2.38, -0.55, 1.05], "O113": [0.84, -1.74, -1.95], "O196": [-0.25, -2.29, 1.69], "Al189": [1.56, -1.7, 1.7], "Al186": [2.8, 0.44, 0.45], "Al182": [-0.74, -2.58, -1.54], "Al183": [-1.12, 2.92, -0.01], "O220": [0.17, 2.88, 1.29], "O234": [-1.16, 1.01, 2.87], "Al174": [-1.98, -2.3, 1.36], "O225": [0.15, 0.93, -3.19], "O122": [-1.72, 2.62, -1.72], "O98": [-2.39, -2.85, -0.32], "Al192": [-3.46, -3.24, -1.81], "Al154": [-1.92, -4.77, -0.1], "O117": [0.82, 3.14, -4.92], "O249": [-2.11, 1.82, 5.42], "O251": [-1.05, 4.04, 4.45], "O106": [-1.56, 4.26, -4.14], "O99": [0.62, 2.14, 6.32], "Al187": [-0.82, 3.08, 5.97], "Al165": [-0.42, -5.23, 4.63], "O112": [-1.11, -4.45, -5.42], "O193": [-3.98, 3.16, -5.67], "In31": [-0.16, 4.76, -6.07], "O130": [1.58, -5.31, -5.62], "O70": [-1.23, 3.55, -7.34], "O97": [0.13, 5.36, 6.3], "O92": [-1.73, 3.62, 7.4], "Al170": [1.84, -5.12, 6.64], "Zn43": [-3.23, 3.24, -7.41], "O104": [-3.2, 1.18, -8.08], "Ga18": [4.65, 4.89, -6.63], "Zn56": [-0.62, -3.49, -8.94], "In9": [-0.85, 5.38, 8.24], "O206": [0.18, -5.24, -8.51], "In6": [-4.48, -3.85, -8.24], "O85": [-4.78, 5.21, -7.57], "In30": [2.08, 4.91, -9.06], "O245": [-3.24, 3.63, -9.34], "In36": [-1.43, 4.69, -9.35], "In13": [-5.21, 4.4, -9.51]}}, "change of HSE06's formation energy in a cell of twice the area, eV": -0.02, "higher_forms_without_the_electronic_search": {"r²SCAN": [{"eV_higher": 0.24, "net_spin_moment_mu_B": 0, "new_bonds_angstrom": {"In38–O138": 2.34, "O98–Al182": 2.0, "O115–Al182": 1.92, "O122–Al157": 2.19, "O134–Al171": 1.94, "Al146–O271": 1.89, "Al156–O210": 2.18, "Al157–O199": 2.1, "Al157–O271": 1.8, "Al167–O271": 2.18, "Al170–O222": 2.12, "Al183–O229": 1.97, "Al183–O271": 1.91}, "broken_bonds_angstrom": {"Ga18–O129": 2.61, "O97–Al187": 2.59, "O98–Al157": 3.47, "O134–Al182": 3.22, "Al157–O260": 3.67, "Al159–O249": 2.48, "Al165–O222": 2.81, "Al172–O229": 2.48, "Al183–O199": 2.44}}, {"eV_higher": 0.45, "net_spin_moment_mu_B": 0, "new_bonds_angstrom": {"In38–O138": 2.48, "O115–Al182": 1.86, "O134–Al171": 2.01, "Al146–O271": 1.81, "Al167–O271": 1.95, "Al183–O271": 1.85}, "broken_bonds_angstrom": {"O97–Al187": 2.53, "O134–Al182": 2.83, "Al165–O222": 2.69}}]}}], "to_add_to_HSE06's_formation_energies_eV": {"with O from amorphous Al₂O₃ that is in equilibrium with the element Al": 5.0}, "charges_tried_and_not_held": {"HSE06": {"+2": "a hole lay in the stack's own filled states, wholly or in part"}, "r²SCAN": {"+2": "a hole lay in the stack's own filled states, wholly or in part"}}, "agreement_of_the_functionals": {"formation_energies_of_one_sign": "4 of 4"}, "levels_in_a_second_code_eV": {"about": "Single points in VASP 6.6.1, at 600 eV in r²SCAN and 450 eV in HSE06, on the same structures, in the lowest of the spins tried and with no test of where the charge lies, with the same correction, and lined up with our DFT code's band edges by the middle of the clean cell's gap.", "r²SCAN": {"+1/0": -0.09, "0/−1": 0.72, "−1/−2": 0.86}}, "run_times": ["r²SCAN relaxation in our DFT code, 21 runs (270 to 271 atoms): 64 to 1,182 s each on 16 vCPUs (AMD EPYC, Intel Xeon).", "search of the defect's forms with the learned potential PET-MAD, 2 runs (271 atoms): 521 to 597 s each on 16 vCPUs (AMD EPYC).", "r²SCAN single point with a search for lower states in our DFT code (270 atoms): 129 s on 16 vCPUs (AMD EPYC).", "r²SCAN rough single points on the proposed forms in our DFT code, 8 runs (271 atoms): 120 to 270 s each on 16 vCPUs (AMD EPYC, AMD EPYC 9755, Intel Xeon, Intel Xeon 6975P-C, Intel Xeon Platinum 8375C).", "relaxations with a learned potential, and not DFT, 8 runs (271 atoms): 5 to 22 s each on one shared H100.", "r²SCAN relaxation in our DFT code, 18 runs (270 to 271 atoms): 13 to 39 s each on one H100.", "r²SCAN single point with a search for lower states in our DFT code, 5 runs (271 atoms): 13 to 16 s each on one H100.", "HSE06 relaxation in our DFT code, 2 runs (270 to 540 atoms): 25 to 32 s each on one H200.", "HSE06 single point with a search for lower states in our DFT code (270 atoms): 598 s on 32 vCPUs (AMD EPYC).", "HSE06 relaxation in our DFT code, 10 runs (271 to 541 atoms): 21 to 124 s each on one H100.", "HSE06 single point with a search for lower states in our DFT code, 6 runs (271 atoms): 38 to 140 s each on one H100.", "HISS single point with a search for lower states in our DFT code, 4 runs (271 atoms): 54 to 58 s each on one H100.", "HISS single point with a search for lower states in our DFT code (270 atoms): 909 s on 32 vCPUs (Intel Xeon).", "TASK single point with a search for lower states in our DFT code, 4 runs (271 atoms): 13 to 16 s each on one H100.", "TASK single point with a search for lower states in our DFT code (270 atoms): 136 s on 16 vCPUs (AMD EPYC)."]}